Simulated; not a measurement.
{"formula": "C8F8", "space_group": "I4_1/a", "property": "refractive index and optical absorption", "method": {"name": "r²SCAN+rVV10 by independent particles, moved to HSE06's gap, without excitons, local fields, phonons or spin–orbit coupling", "program": "dft", "known_error": "In our tests on three crystals of molecules or rare-gas atoms the refractive index was 6 to 9% too high, partly because their relaxed cells are denser than the measured ones."}, "notes": ["Local fields, which are strong in a molecule or a molecular ion, would lower the index most along its bonds, and can halve the birefringence.", "The onsets rest on HSE06's gap, which is too narrow in such crystals, and leave out excitons, which lower a real edge and so take back much of that error, or reverse it. In our two tests, that gap lay 0.3 and 0.4 eV above the measured edge of absorption.", "The remaining notes are on the crystal's structure and ground state.", "In a crystal of molecules, the gap in r²SCAN+rVV10 was typically 35 to 45% narrower than by G₀W₀ in our tests."], "structure": {"origin_choice": 2, "cell": {"a": 8.367, "c": 21.547}, "sites": [["C", "16f", 0.0244, 0.159, 0.2197], ["C", "16f", 0.0249, 0.1702, 0.3982], ["C", "16f", 0.0255, 0.1706, 0.2892], ["C", "16f", 0.0523, 0.0872, 0.3433], ["F", "16f", 0.0458, 0.0989, 0.4525], ["F", "16f", 0.0882, 0.4383, 0.195], ["F", "16f", 0.1015, 0.4367, 0.6549], ["F", "16f", 0.1237, 0.4133, 0.0595]], "relaxed_in": "r²SCAN+rVV10", "starting_structure": "a measured one from the Crystallography Open Database"}, "values": {"refractive_index_at_long_wavelengths": 1.62, "electronic_permittivity": 2.63, "refractive_index_at_589_nm": 1.65, "refractive_index_at_589_nm_by_polarisation": {"across c": 1.59, "along c": 1.77}, "birefringence_at_long_wavelengths": 0.163, "birefringence_at_589_nm": 0.182, "abbe_number": 28, "onset_of_direct_absorption_at_1_per_μm_eV": 5.59, "onset_above_band_gap_eV": 0.04, "onset_of_direct_absorption_at_10_per_μm_eV": 5.62, "direct_absorption_at_589_nm_per_μm": 0, "efficiency_of_an_ideal_solar_cell_0.5_μm_thick_by_direct_absorption_percent": 0.0}, "ground_state": {"method": "r²SCAN+rVV10", "program": "dft", "energy_above_hull_meV_per_atom": 330, "magnetic_order": "none"}, "notes_on_the_results": {"notes": ["Every transition is moved up by 0.91 eV, which makes the least direct gap 5.59 eV, as in HSE06. The band gap in HSE06 is 5.55 eV, and without phonons nothing is absorbed between the two.", "The transition across r²SCAN+rVV10's least direct gap, at Γ, is forbidden or nearly so: its Kane energy 2|p|²/m is under 0.01 eV. The first transition at that point whose mean Kane energy is 1 eV or more lies 0.11 eV higher. But absorption is strong just above that gap, so the transition across the least direct gap doesn't describe the edge.", "Up to 13 eV, the mean ε₂, smoothed by 0.1 eV, has peaks of 10 at 6.0 eV, 0.47 at 8.5 eV, 1.1 at 9.7 eV and 1.1 at 10.9 eV.", "The remaining notes are on the crystal's structure and ground state.", "Its volume ends 7% smaller than in the measured structure from which it began. The calculation leaves out thermal and zero-point expansion."]}, "run_times": {"this_property": ["HSE06 single point with band energies (64 atoms, 9 k-points, bands at 5 k-points): 31 s on 16 vCPUs (AMD EPYC).", "r²SCAN+rVV10 single point with independent-particle optics (64 atoms, 32 k-points, 347 bands, k·p interpolation between the k-points): 53 s on 16 vCPUs (Intel Xeon).", "r²SCAN+rVV10 single point with independent-particle optics (64 atoms, 32 k-points, 1 k-point for the optics, 111 empty bands): 70 s on 16 vCPUs (Intel Xeon).", "Together these used 41 vCPU-minutes."]}}